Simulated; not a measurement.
{"formula": "Rb3BiPu3Se8", "space_group": "C2/m", "property": "Bader charges", "method": {"name": "r²SCAN+rVV10, with Bader's analysis of the density", "program": "our DFT code", "known_error": "In our tests on over 100 crystals, our DFT code's and VASP's mean charges of an element differed by 0.01 e in the median, and by about 0.3 e at most, in perchlorates, where our DFT code's match a calculation with all the electrons."}, "notes": ["Sites are numbered by element in the order of the structure's list, and are given only where an element's atoms differ by 0.05 e or more.", "A Bader charge is not an oxidation state: in a salt it's usually smaller, and in an alloy it also counts how the atoms share the space.", "Our own script averages the atoms' charges, and gives any maximum of the density on a bond between two like atoms of a non-metal or metalloid to those atoms.", "Electrons between the atoms, as in an electride, count as an atom's unless the density has a maximum there.", "The values leave out spin–orbit coupling.", "The remaining notes are on the crystal's structure and ground state.", "A partly filled 5f shell has several states in r²SCAN, and a calculation can end in one that is up to 0.1 eV per atom above the lowest, with another gap and another ranking of the magnetic orders.", "r²SCAN puts the filled 5f levels of plutonium too high and the empty ones too low, which can close a gap, and then makes its magnetic order unreliable.", "r²SCAN+rVV10 can give a metal moments that are too large, or that the real one lacks, and can choose the wrong order."], "caution": "The crystal's structure or ground state is in some doubt; see the notes after the results.", "structure": {"cell": {"a": 14.611, "b": 8.544, "c": 9.327, "beta": 121.17}, "sites": [["Rb", "2a", 0, 0, 0], ["Rb", "4e", 0.25, 0.25, 0], ["Bi", "2d", 0, 0.5, 0.5], ["Pu", "2c", 0, 0, 0.5], ["Pu", "4f", 0.25, 0.25, 0.5], ["Se", "4i", 0.2296, 0, 0.6923], ["Se", "4i", 0.2634, 0, 0.2993], ["Se", "8j", 0.0181, 0.2446, 0.3041]], "relaxed_in": "r²SCAN+rVV10", "starting_structure": "a calculated one from the Alexandria database"}, "values": {"mean_charges_e": {"Rb": 0.8, "Bi": 1.2, "Pu": 1.78, "Se": -1.12}, "charges_of_unlike_sites_e": {"Se1": -1.17, "Se2": -1.14, "Se3": -1.09}, "mean_basin_volumes_Å3": {"Rb": 29.2, "Bi": 24.0, "Pu": 21.2, "Se": 38.2}}, "ground_state": {"method": "r²SCAN+rVV10", "program": "our DFT code", "energy_above_hull_meV_per_atom": 11, "magnetic_order": "ferromagnetic", "kind_of_order_is_decided_in_this_method": false}, "notes_on_the_results": {"notes": ["The basins leave out 4% of the cell, where the density is under 0.001 electrons per bohr³.", "The remaining notes are on the crystal's structure and ground state.", "The ground state's moments on plutonium are the spins alone, without the orbital moments that spin–orbit coupling brings. The real moments on plutonium, and their order, may be quite different, or they may vanish.", "The magnetic order is undecided, since the lowest states are too close to rank with confidence.", "Spin–orbit coupling takes the ground state's density of states at the Fermi level from 0.50 to 0.84 per eV per atom. So large a change may come from a sharp peak, and is then unreliable."]}, "run_times": {"this_property": ["Our DFT code, r²SCAN+rVV10 single point with Bader charges (15 atoms, 192 k-points, spin-polarised): 7.4 min on 32 vCPUs (Intel Xeon)."]}}